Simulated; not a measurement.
{"material": "amorphous SiO₂/largely crystalline HfO₂ with an oxide layer of 75% Mg and 25% Ba", "family": "dipole layers between amorphous silica and largely crystalline hafnia", "design": {"dopant": "Mg", "codopant": "Ba", "share": 25}, "added_cations_1e14_per_cm2": {"Ba": 1.81, "Mg": 5.44}, "method": "Learned potentials made this structure. NEP89 quenched the two films, and PET-MAD relaxed them, and then, with every mass set to 25 u, melted the middle of the stack at 5000 K, held it at 3200 K for 4.5 ps, cooled it to 1400 K in 9 ps and then to 100 K, and relaxed it. r²SCAN at 500 eV (PAW, Γ point, dipole correction) then relaxed it for up to 12 steps, towards 0.12 eV/Å. Atoms tagged 0 stayed where the potentials put them, and those tagged 2 moved as one body. The undoped stacks' and crystalline oxides' values were calculated beforehand in the DFT code, with the same PAW files. A threshold shift is the vacuum step of a blank, which is the same stack with a layer of HfO₂, less this stack's.", "check_against_measurements": "This method missed its check: for six elements, differences between mean shifts were 0.32 V off, where 0.25 was allowed and predicting no change gives 0.44. That supports a large change's direction, and not its size. The other quantities are unchecked. No measured shift was compared for Ba.", "limits": "There is no silicon channel, gate metal or fixed charge, and the layer was put at the interface by hand. The potentials have no explicit long-range electrostatics. PET-MAD's energies favour large dipoles more than r²SCAN's do, so it probably exaggerates differences between layers. The slab's free faces can set its gap. The melt's height is fixed by an assumed volume for each oxide, which the added thickness mostly repeats.", "note": "This is one small glass. Its step scatters from glass to glass by 0.6 to 1.2 V, depending on the layer, so only the mean of many is a prediction. A state's shares are as the DFT code divides it among the atoms, and another division would give other shares.", "zero_of_the_shifts": "The blank only adds HfO₂ to HfO₂, which should shift nothing, yet its vacuum step lies 0.26 ± 0.05 V from that of the stack with no layer, for an unknown cause. So the zero of these shifts is unsure by about that much, and those from the blank were mostly more negative than the measured ones.", "threshold_shift_of_all_cells_V": {"mean": -0.705, "standard_error": 0.079, "cells": 128, "mean_from_the_stack_with_no_layer": -0.441}, "r2SCAN": {"vacuum_step_hafnia_less_silica_eV": -0.391, "slab_gap_eV": 3.978, "highest_filled_state_shares": {"O": 0.94, "Si": 0.0, "Hf": 0.04, "Mg": 0.01, "Ba": 0.01}, "lowest_empty_state_shares": {"O": 0.38, "Si": 0.0, "Hf": 0.61, "Mg": 0.0, "Ba": 0.0}, "threshold_shift_V": -0.625, "largest_force_left_eV_per_angstrom": 0.078, "dopants": {"Ba": {"effective_coordination_number": 4.54, "oxygen_bond_angstrom": 2.671, "share_of_its_oxygens_on_Si": 0.56, "share_of_its_oxygens_on_Hf": 0.67}, "Mg": {"effective_coordination_number": 4.19, "oxygen_bond_angstrom": 1.997, "share_of_its_oxygens_on_Si": 0.75, "share_of_its_oxygens_on_Hf": 0.4}}, "Si_O_Si_bridges": 39, "oxygens_on_one_Si": 18, "O_O_bonds": 0}, "structure_from_the_learned_potentials": {"cell_angstrom": [10.5, 10.5, 29.0], "elements": "O Si O O O Si Si Si Si O O Si O O O O Si O O O O O O Si O Si O O O O O Si O O O O Si O O Si O O Si O Si Si O O O Si Si Si Si O Si Si O Si O O O Si Si O O O O O O O O O O Hf O O O Hf Hf Hf O O O Hf O O O O Hf Hf Hf Hf O Hf Hf O O O O O Hf Hf O O O Hf Hf Hf O O O O O O O Hf O O O O O O O Hf O O Hf Hf Hf O O Hf O O O O Hf O O O O O O Hf Mg O Mg O Mg Mg O Ba Ba O O O Mg O O Mg", "tags": "1001110111111100000110001101011101111010101110000101000111010000011100012222111221212111111121221122212122212222111211122112121221112211221122121111111111111111", "positions_angstrom": [[1.356, 2.423, 13.319], [4.524, 10.298, 6.096], [1.972, 4.996, 6.642], [3.021, 0.194, 9.625], [2.002, 3.446, 10.836], [6.046, 0.194, 16.254], [3.104, 3.962, 7.212], [9.857, 7.09, 12.492], [4.374, 9.368, 11.924], [1.097, 9.01, 10.147], [8.414, 6.209, 12.518], [9.227, 9.816, 13.802], [5.208, 9.594, 15.481], [7.29, 3.991, 10.982], [4.598, 0.019, 7.734], [3.506, 0.895, 5.433], [0.924, 6.164, 7.107], [7.426, 4.479, 6.489], [9.435, 8.549, 8.806], [7.114, 8.326, 11.849], [5.356, 10.354, 12.666], [1.912, 10.171, 7.038], [0.801, 6.593, 8.676], [9.848, 1.529, 6.44], [9.924, 8.656, 12.9], [7.091, 6.791, 11.643], [3.828, 8.836, 5.872], [6.508, 2.948, 13.043], [4.62, 3.964, 6.545], [9.879, 3.028, 11.696], [0.252, 6.254, 13.527], [0.15, 7.797, 9.6], [3.237, 8.404, 8.391], [6.724, 1.509, 10.924], [3.512, 5.588, 11.236], [3.878, 5.826, 14.028], [1.887, 10.307, 10.702], [7.57, 10.186, 7.689], [9.454, 4.126, 14.385], [2.565, 8.672, 6.916], [8.497, 9.1, 15.076], [9.697, 3.078, 6.847], [10.28, 5.466, 14.908], [2.816, 9.929, 12.01], [4.267, 6.238, 12.55], [2.15, 1.126, 6.316], [9.974, 0.565, 7.754], [9.91, 5.659, 6.723], [6.497, 2.114, 7.076], [3.371, 4.216, 10.352], [7.138, 0.727, 6.506], [6.12, 2.883, 11.463], [8.919, 4.444, 7.195], [8.658, 4.427, 8.814], [4.135, 9.626, 9.019], [7.305, 4.809, 9.588], [5.021, 9.275, 10.326], [0.95, 2.58, 11.758], [6.092, 4.233, 8.691], [0.896, 1.038, 11.084], [2.488, 2.455, 7.212], [8.942, 10.105, 8.572], [6.124, 3.7, 7.148], [1.508, 7.546, 6.433], [8.492, 1.073, 5.661], [7.185, 6.342, 10.06], [8.627, 0.044, 10.049], [10.232, 6.981, 10.932], [3.309, 4.565, 8.678], [6.03, 0.002, 5.56], [0.724, 1.404, 5.583], [4.654, 3.298, 10.865], [3.528, 2.708, 21.749], [5.278, 3.825, 22.03], [0.031, 5.235, 21.548], [5.271, 5.196, 23.499], [7.024, 4.13, 17.782], [7.092, 10.409, 19.421], [5.297, 2.908, 18.18], [7.031, 1.242, 23.14], [7.029, 10.485, 21.558], [5.156, 1.422, 16.786], [1.777, 10.446, 23.512], [0.393, 2.685, 15.086], [7.026, 7.959, 21.741], [5.22, 6.595, 19.58], [1.829, 7.763, 15.73], [9.325, 2.155, 16.348], [0.078, 5.199, 19.483], [3.367, 10.432, 19.397], [8.627, 2.888, 18.212], [1.996, 2.743, 18.225], [3.516, 5.236, 21.549], [8.975, 0.135, 16.436], [8.782, 3.824, 22.033], [8.775, 5.198, 23.5], [1.381, 1.06, 19.137], [6.874, 1.841, 19.016], [8.784, 10.446, 23.51], [5.279, 10.446, 23.513], [5.276, 9.076, 22.04], [3.621, 5.512, 19.248], [3.525, 10.484, 21.556], [1.6, 6.456, 19.039], [0.031, 2.709, 21.751], [3.522, 6.487, 23.134], [1.779, 3.826, 22.037], [0.009, 10.112, 19.388], [0.03, 10.486, 21.552], [0.024, 7.96, 21.744], [5.282, 2.389, 23.56], [1.771, 7.639, 23.564], [5.218, 4.078, 19.85], [3.539, 6.59, 17.376], [1.755, 2.012, 16.337], [3.53, 1.239, 23.14], [10.253, 9.139, 17.576], [5.258, 9.69, 19.801], [3.102, 9.614, 17.616], [1.781, 2.388, 23.567], [5.276, 7.636, 23.562], [8.81, 3.925, 19.923], [9.505, 6.333, 15.963], [7.023, 6.489, 23.129], [7.086, 9.996, 17.393], [7.021, 5.235, 21.544], [2.079, 7.922, 17.616], [8.776, 9.077, 22.036], [0.03, 1.237, 23.14], [10.238, 0.337, 14.684], [1.764, 9.11, 19.869], [6.99, 5.772, 19.178], [7.032, 2.71, 21.746], [8.772, 7.638, 23.561], [3.768, 1.812, 19.017], [1.907, 4.018, 19.905], [1.774, 9.077, 22.037], [3.524, 7.959, 21.75], [8.697, 9.275, 19.956], [3.596, 4.028, 17.731], [1.775, 5.197, 23.511], [8.78, 2.389, 23.567], [9.068, 6.415, 19.14], [0.024, 6.49, 23.134], [8.844, 1.459, 11.235], [1.13, 4.666, 15.442], [8.391, 4.079, 12.755], [0.084, 3.703, 18.074], [6.65, 1.05, 13.552], [8.994, 7.434, 17.434], [7.247, 0.89, 15.384], [2.718, 10.222, 15.024], [6.173, 7.237, 15.411], [9.116, 0.88, 18.515], [5.888, 5.968, 12.376], [4.17, 7.868, 12.452], [6.976, 10.062, 11.132], [7.096, 6.988, 17.652], [8.348, 0.281, 12.812], [2.697, 5.95, 15.538]]}, "structure_after_r2SCAN": {"cell_angstrom": [10.5, 10.5, 29.0], "elements": "O Si O O O Si Si Si Si O O Si O O O O Si O O O O O O Si O Si O O O O O Si O O O O Si O O Si O O Si O Si Si O O O Si Si Si Si O Si Si O Si O O O Si Si O O O O O O O O O O Hf O O O Hf Hf Hf O O O Hf O O O O Hf Hf Hf Hf O Hf Hf O O O O O Hf Hf O O O Hf Hf Hf O O O O O O O Hf O O O O O O O Hf O O Hf Hf Hf O O Hf O O O O Hf O O O O O O Hf Mg O Mg O Mg Mg O Ba Ba O O O Mg O O Mg", "tags": "1001110111111100000110001101011101111010101110000101000111010000011100012222111221212111111121221122212122212222111211122112121221112211221122121111111111111111", "positions_angstrom": [[1.257, 2.395, 13.277], [4.524, 10.298, 6.096], [1.972, 4.996, 6.642], [3.018, 0.198, 9.606], [1.951, 3.47, 10.822], [5.814, 0.045, 16.137], [3.104, 3.962, 7.212], [9.803, 7.073, 12.453], [4.335, 9.367, 11.913], [1.092, 9.009, 10.125], [8.351, 6.218, 12.456], [9.105, 9.789, 13.679], [5.01, 9.462, 15.304], [7.254, 4.016, 10.962], [4.598, 0.019, 7.734], [3.506, 0.895, 5.433], [0.924, 6.164, 7.107], [7.426, 4.479, 6.489], [9.435, 8.549, 8.806], [7.07, 8.349, 11.797], [5.324, 10.389, 12.586], [1.912, 10.171, 7.038], [0.801, 6.593, 8.676], [9.848, 1.529, 6.44], [9.854, 8.655, 12.79], [7.039, 6.817, 11.591], [3.828, 8.836, 5.872], [6.461, 2.948, 12.986], [4.62, 3.964, 6.545], [9.827, 3.04, 11.639], [0.156, 6.234, 13.513], [0.146, 7.792, 9.599], [3.237, 8.404, 8.391], [6.657, 1.548, 10.811], [3.446, 5.629, 11.19], [3.821, 5.776, 13.969], [1.87, 10.316, 10.67], [7.57, 10.186, 7.689], [9.318, 4.13, 14.357], [2.565, 8.672, 6.916], [8.304, 9.051, 14.888], [9.697, 3.078, 6.847], [10.174, 5.446, 14.897], [2.78, 9.934, 11.985], [4.206, 6.25, 12.507], [2.15, 1.126, 6.316], [9.974, 0.565, 7.754], [9.91, 5.659, 6.723], [6.497, 2.114, 7.076], [3.318, 4.236, 10.341], [7.138, 0.727, 6.506], [6.069, 2.902, 11.41], [8.919, 4.444, 7.195], [8.658, 4.427, 8.814], [4.135, 9.626, 9.019], [7.299, 4.827, 9.571], [4.993, 9.237, 10.322], [0.894, 2.577, 11.715], [6.092, 4.233, 8.691], [0.88, 1.051, 11.019], [2.488, 2.455, 7.212], [8.942, 10.105, 8.572], [6.124, 3.7, 7.148], [1.508, 7.546, 6.433], [8.492, 1.073, 5.661], [7.159, 6.368, 10.009], [8.607, 0.056, 10.036], [10.228, 6.944, 10.908], [3.309, 4.565, 8.678], [6.03, 0.002, 5.56], [0.724, 1.404, 5.583], [4.599, 3.331, 10.854], [3.242, 2.566, 21.599], [4.992, 3.683, 21.88], [-0.255, 5.093, 21.398], [4.985, 5.054, 23.349], [6.748, 3.989, 17.619], [6.804, 10.274, 19.277], [5.026, 2.777, 18.018], [6.744, 1.1, 22.99], [6.742, 10.343, 21.408], [4.874, 1.244, 16.656], [1.491, 10.304, 23.362], [0.216, 2.629, 15.016], [6.739, 7.817, 21.591], [4.965, 6.446, 19.489], [1.653, 7.663, 15.604], [9.12, 2.044, 16.206], [-0.196, 5.073, 19.339], [3.088, 10.32, 19.261], [8.351, 2.764, 18.048], [1.739, 2.632, 18.127], [3.23, 5.094, 21.399], [8.771, 0.027, 16.318], [8.495, 3.682, 21.883], [8.488, 5.056, 23.35], [1.122, 0.944, 19.021], [6.593, 1.696, 18.85], [8.497, 10.304, 23.36], [4.992, 10.305, 23.363], [4.989, 8.935, 21.89], [3.362, 5.389, 19.134], [3.239, 10.342, 21.406], [1.32, 6.323, 18.899], [-0.256, 2.567, 21.601], [3.235, 6.345, 22.984], [1.492, 3.684, 21.887], [-0.263, 10.01, 19.262], [-0.256, 10.344, 21.402], [-0.262, 7.818, 21.594], [4.996, 2.247, 23.41], [1.484, 7.497, 23.414], [4.96, 3.934, 19.699], [3.306, 6.491, 17.301], [1.552, 1.912, 16.237], [3.243, 1.097, 22.99], [10.001, 9.038, 17.446], [4.974, 9.565, 19.649], [2.857, 9.499, 17.483], [1.495, 2.246, 23.417], [4.99, 7.494, 23.412], [8.523, 3.779, 19.764], [9.398, 6.298, 15.966], [6.737, 6.347, 22.979], [6.845, 9.815, 17.255], [6.735, 5.093, 21.394], [1.829, 7.806, 17.497], [8.49, 8.935, 21.886], [-0.256, 1.096, 22.99], [10.1, 0.271, 14.597], [1.482, 8.979, 19.712], [6.719, 5.598, 19.076], [6.746, 2.568, 21.596], [8.485, 7.497, 23.411], [3.508, 1.692, 18.88], [1.623, 3.895, 19.776], [1.488, 8.935, 21.887], [3.237, 7.818, 21.6], [8.419, 9.15, 19.798], [3.333, 3.916, 17.598], [1.489, 5.055, 23.36], [8.493, 2.247, 23.417], [8.786, 6.292, 19.114], [-0.262, 6.349, 22.984], [8.748, 1.512, 11.172], [1.007, 4.608, 15.394], [8.334, 4.1, 12.704], [-0.182, 3.586, 17.922], [6.559, 1.07, 13.518], [8.744, 7.342, 17.444], [7.025, 0.815, 15.343], [2.513, 10.144, 14.949], [6.068, 7.162, 15.297], [8.85, 0.77, 18.375], [5.824, 5.995, 12.299], [4.113, 7.883, 12.473], [6.921, 10.097, 11.103], [6.856, 6.83, 17.563], [8.248, 0.305, 12.724], [2.584, 5.867, 15.455]]}, "run_times": ["melt and quench of 2 cells with the learned potential PET-MAD, 64 runs (160 atoms): 1,922 to 4,741 s each on 4 vCPUs (AMD EPYC, Intel Xeon).", "r²SCAN relaxation, 128 runs (160 atoms): 96 to 1,049 s each on 16 vCPUs (AMD EPYC, Intel Xeon).", "HSE06 single point, 4 runs (160 atoms): 416 to 700 s each on 16 vCPUs (AMD EPYC, Intel Xeon)."]}